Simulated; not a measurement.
{"fragment": "Sc(acac)3", "formula": "ScC15H21O6", "covered_by": "CH3CH(CH2)CH3*, 5 in the cell, or 2.5 a nm²", "abbreviations": {"CH3CH(CH2)CH3": "isobutyl, C4H9", "acac": "acetylacetonate, C5H7O2"}, "face": "Al₃Sc(111)", "about": "Part of a network of reactions for the thermal atomic layer deposition of Al3Sc on itself. The slab was cut from the crystal at rev-vdW-DF2's lattice (a = 4.094 Å), and is 7.3 Å thick, with its lowest 50% of atoms held and Al and Sc outermost. In rev-vdW-DF2 it had the lowest surface energy of 9 endings of 5 low-index faces that aren't polar, each in its smallest cell, at chemical potentials midway between those of the film's equilibria with its two neighbouring solids. In rev-vdW-DF2's tests of this slab with Cl, CO and an adatom, a finer k-mesh than the energies' moved an energy of adsorption by up to 0.03 eV (2.3%), a wider cell (where the site was the same) by 0.04 eV (2.8%), and more held layers by 0.11 eV (7.6%), where the percentages are of those energies' mean size.", "method": "Plane-wave PAW DFT in our DFT code. rev-vdW-DF2 made the structures and vibrations, from starts that learned potentials proposed, and r²SCAN+rVV10, optB88-vdW and RPBE are single points on those structures. optB88-vdW is close kin to rev-vdW-DF2, so their agreement shows little. RPBE has no dispersion, so it binds large fragments too weakly, to the slab and to each other. A star marks what is adsorbed. Energies are electronic, with no zero-point energy unless they say so. PET-MAD ran with D3 dispersion. The slab is Al84Sc28, with its lowest 56 atoms held, in a cell of 2.03 nm² by 32.5 Å, with a dipole correction. Its k-mesh is 2×2 shifted for structures and 2×2 shifted for energies, which are extrapolated from a Gaussian smearing of 0.2 eV. Each energy had a search for lower electronic states. rev-vdW-DF2's also tested for a magnet, and the other methods have spin only where it found one. In a bond or a structure the slab's atoms are marked (s) and the layer's (l), and z is from the slab's highest atom under the layer alone. Atoms count as bonded within 1.22 times the sum of their covalent radii plus 0.1 Å, and hollows of different stacking aren't told apart. Wavenumbers are with the slab held still, so by the reduced mass the stretch of a bond to one of its atoms is too low, by up to about half where that atom is much the lighter. The layer is held still too, so the stretch of a heavy atom's bond to one of its light atoms can be several times too low. The layer's copies are spectators, and whatever the equation names is added to them. Every structure has that same count, which stay whole on the slab but are arranged anew, and its energy is taken against the layer alone, as its own search arranged it, which needn't be the lowest way. What is added can squeeze the spectators into the rest of a small cell, which can cost more than on a wide face at this coverage. Only a metal atom that is added, bare or in a complex, may bond to spectators, and not if one of its ligands is their like. Any other bond to one counts as another species, and so as another step. Whether such a layer would form, or last at a process's temperature, isn't tested here.", "the_layer_alone_in_rev-vdW-DF2": {"copies_by_their_bonds": {"C to 1 Al and 1 Sc; H to 1 Sc": 5}}, "known_errors": ["Against 9 binding energies of H, O and small molecules on Ru, Rh and Ir, derived from measurements, the mean absolute error was 0.33 eV (29% of the mean size) in rev-vdW-DF2, 0.49 (43%) in r²SCAN+rVV10, 0.33 (29%) in optB88-vdW and 0.29 (25%) in RPBE. In rev-vdW-DF2, all of them were too strong. RPBE's error is mostly that of NH₃ and two alkanes, which it binds too weakly or not at all. In rev-vdW-DF2, 7 differences between them of over 0.2 eV (0.61 on average) were 25% off, and 100% had the right sign. So rev-vdW-DF2 missed our pass mark (0.2 eV and 25%, with differences under 50% off and 85% right in sign). Trends between faces are barely tested. No measured case had a halogen, a precursor or a large ligand, or was on Mo or a compound.", "In all 26 whole reactions that were checked against tabulated enthalpies (of metal halides, carbonyls and RuO₄), all four methods put the way from the gaseous precursor to the film too far uphill, by a mean 1.6 to 1.9 eV a molecule (47% to 57% of the mean size). Their spread doesn't show this error, and how it's shared among the steps is unknown.", "That check is of clean faces. Among spectators only two values were checked, water's binding among O on Ru and CO's barrier to burning among O on Rh (with 0.44 of a layer, against the measured 0.5), and the mean absolute error was 0.18 eV (20% of the mean size) in rev-vdW-DF2, 0.33 (37%) in r²SCAN+rVV10, 0.18 (21%) in optB88-vdW and 0.27 (30%) in RPBE. These are too few for a pass.", "A lower arrangement may exist. A fragment that is no step's reactant has seldom had such a start.", "Of 161 random states and tops on covered faces, a search twice as long from another seed found one lower by over 0.1 eV for 29 (18%), by 1.12 eV at most, and only a higher one for 25. It found one for 1 of the 2 that had none.", "In 14 random cases with no spin in the narrower cells, VASP's r²SCAN+rVV10 gave the saddles' heights over their two ends within 0.008 eV of this program's on average (1.0% of their mean size), and 0.04 eV at worst."], "search": "The learned potential PET-MAD relaxed 56 starts, and then 80 changes to the lowest. The starts brought the free molecule down onto the layer or into a hole in it, or took its poses from the clean face, so a lower form may lie behind a barrier. Another learned potential relaxed the lowest again. DFT relaxed 6 of the proposed structures. The given state is from one that was taken from the path of a step.", "reaction": "Sc(acac)3(g) → Sc(acac)3*", "its_energy_eV": {"covered": {"rev-vdW-DF2": -2.35, "r²SCAN+rVV10": -2.56, "optB88-vdW": -2.84, "RPBE": 2.77, "range": "5.61 eV, 213% of their mean size (0.49 eV without RPBE)", "signs": "differ, but only by RPBE's"}, "clean": {"rev-vdW-DF2": -2.92, "r²SCAN+rVV10": -3.1, "optB88-vdW": -3.14, "RPBE": 0.71}}, "rise_from_the_clean_face_eV": {"rev-vdW-DF2": 0.57, "r²SCAN+rVV10": 0.54, "optB88-vdW": 0.3, "RPBE": 2.06, "range": "1.76 eV, 203% of their mean size (0.27 eV without RPBE)", "signs": "agree"}, "entrance": {"about": "A rough estimate of what it costs to get through the layer. PET-MAD pressed the molecule through the layer onto the slab and lifted it off in several ways, and DFT relaxed only the highest point of the lowest one or two, with the height of its centre held and springs that keep its bonds from stretching far, which can raise it. A point whose layer then moved by over 0.8 Å is passed over, so the easiest way in may be lower. It lay 5.8 Å from the slab. That is no saddle, it includes any rearranging of the layer, and the factor has no entropy. The layer moved by up to 0.6 Å in that relaxation, so a point further in may lie higher.", "above_the_free_molecule_eV": {"r²SCAN+rVV10": 0.09, "optB88-vdW": -0.02, "RPBE": 0.68, "signs": "too near zero to tell"}, "°C": [200, 300, 400], "log10_Boltzmann_factor": {"rev-vdW-DF2": [-1.4, -1.2, -1.0], "r²SCAN+rVV10": [-0.9, -0.8, -0.6], "optB88-vdW": [0.0, 0.0, 0.0], "RPBE": [-7.3, -6.0, -5.1], "range": [7.3, 6.0, 5.1], "range_without_RPBE": [1.4, 1.2, 1.0]}}, "in_rev-vdW-DF2": {"bonded": "Sc to 3 Al; C to 1 Sc (×2); O to 1 Al (×2); C to 1 Al and 1 Sc; C to 1 Al; O to 1 Al and 1 Sc; O to 1 Sc", "bonded_on_the_clean_face": "Sc to 3 Al; C to 1 Sc (×2); O to 1 Al (×2); C to 1 Al and 1 Sc; C to 1 Al; O to 1 Al and 1 Sc; O to 1 Sc", "bonds_to_the_slab_Å": {"Sc1–Al(s)": [3.11, 3.19, 3.42], "C20–Sc(s)": [2.72], "O21–Al(s)": [1.93], "C22–Sc(s)": [2.44], "C24–Al(s)": [2.5], "C24–Sc(s)": [2.6], "O29–Al(s)": [1.87], "C34–Al(s)": [2.16], "O35–Al(s)": [1.93], "O35–Sc(s)": [2.34], "O43–Sc(s)": [2.14]}, "own_bonds_Å": {"C2–C6": 1.5, "Sc1–O7": 2.11, "C6–O7": 1.28, "C6–C8": 1.41, "C8–C10": 1.4, "C10–C11": 1.5, "Sc1–O15": 2.09, "C10–O15": 1.28, "C16–C20": 1.5, "Sc1–O21": 2.17, "C20–O21": 1.39, "C20–C22": 1.38, "C22–C24": 1.46, "C24–C25": 1.52, "Sc1–O29": 2.12, "C24–O29": 1.44, "C30–C34": 1.53, "Sc1–O35": 2.27, "C34–O35": 1.5, "C34–C36": 1.48, "Sc1–C38": 2.74, "C36–C38": 1.36, "C38–C39": 1.5, "Sc1–O43": 2.15, "C38–O43": 1.38}, "bader_charge_e": -3.24, "bader_charges_e": {"Sc1": 2.01, "C2": 0.01, "C6": 0.78, "O7": -1.17, "C8": -0.06, "C10": 0.76, "C11": 0.01, "O15": -1.19, "C16": 0.03, "C20": 0.39, "O21": -1.32, "C22": -0.17, "C24": 0.05, "C25": 0.02, "O29": -1.32, "C30": 0.0, "C34": -0.13, "O35": -1.32, "C36": -0.08, "C38": 0.42, "C39": 0.03, "O43": -1.25}, "work_function_eV": {"the_layer_alone": 3.83, "with_it": 3.11}, "to_the_nearest_spectators_Å": ["H40–H(l) 1.93", "H26–H(l) 2.18", "H18–H(l) 2.27"], "structure_Å": "Sc1 0.00 0.00 2.38; C2 2.63 0.74 5.89; H3 3.04 1.66 5.45; H4 2.50 0.88 6.97; H5 3.37 -0.05 5.71; C6 1.35 0.38 5.18; O7 1.41 0.31 3.91; C8 0.19 0.11 5.92; H9 0.23 0.17 7.01; C10 -1.02 -0.29 5.33; C11 -2.20 -0.61 6.19; H12 -3.01 0.12 5.99; H13 -1.96 -0.59 7.26; H14 -2.60 -1.60 5.92; O15 -1.19 -0.39 4.06; C16 -1.25 -3.82 2.91; H17 -1.50 -3.25 3.83; H18 -0.79 -4.77 3.20; H19 -2.20 -4.01 2.38; C20 -0.31 -2.99 2.09; O21 -0.87 -1.82 1.58; C22 1.06 -3.16 2.16; H23 1.40 -4.08 2.65; C24 2.11 -2.27 1.69; C25 3.28 -2.24 2.65; H26 4.11 -1.63 2.25; H27 3.66 -3.25 2.85; H28 2.96 -1.78 3.61; O29 1.64 -0.94 1.43; C30 -3.44 1.84 2.71; H31 -3.75 2.78 3.20; H32 -4.34 1.46 2.20; H33 -3.13 1.12 3.49; C34 -2.30 2.13 1.74; O35 -1.76 0.85 1.21; C36 -1.24 2.86 2.46; H37 -1.61 3.61 3.16; C38 0.12 2.74 2.44; C39 1.00 3.56 3.33; H40 1.31 4.47 2.80; H41 0.49 3.86 4.25; H42 1.91 2.99 3.58; O43 0.79 1.85 1.63; Al(s) 1.39 -0.68 -0.41; Al(s) -1.25 -1.73 -0.30; Al(s) -0.78 1.05 -0.44; Sc(s) 0.96 -3.61 -0.24; Al(s) 3.65 -2.70 -0.23; Al(s) -2.97 3.19 -0.02; Sc(s) -3.49 0.16 -0.20; Sc(s) 1.88 2.16 -0.19; H(l) 3.09 4.93 2.19; H(l) 5.46 -1.07 3.87; H(l) -0.33 -6.99 3.21"}, "run_times": ["a search for a fragment's layers with the learned potential PET-MAD (268 atoms): 8,080 s on 16 vCPUs (Intel Xeon).", "anneals by molecular dynamics, and relaxations with a learned potential, and not DFT (177 atoms): 40 s on one shared H100.", "relaxations with a learned potential, and not DFT, 2 runs (177 to 220 atoms): 1 to 2 s each on one shared H100.", "rev-vdW-DF2 relaxation of a slab in our DFT code, 10 runs (177 to 220 atoms): 186 to 2,064 s each on 16 vCPUs (AMD EPYC, Intel Xeon).", "rev-vdW-DF2 single point on a slab in our DFT code, with a search for lower electronic states, 7 runs (177 to 220 atoms): 56 to 282 s each on 16 vCPUs (AMD EPYC).", "a search for a fragment's poses with the learned potential PET-MAD (155 atoms): 2,924 s on 16 vCPUs (AMD EPYC).", "a search for a fragment's poses among spectators with the learned potential PET-MAD (220 atoms): 3,706 s on 16 vCPUs (Intel Xeon).", "r²SCAN+rVV10 single point on a slab in our DFT code, with a search for lower electronic states, 4 runs (177 to 220 atoms): 175 to 612 s each on 16 vCPUs (AMD EPYC, Intel Xeon).", "optB88-vdW single point on a slab in our DFT code, with a search for lower electronic states, 4 runs (177 to 220 atoms): 83 to 260 s each on 16 vCPUs (AMD EPYC, Intel Xeon).", "RPBE single point on a slab in our DFT code, with a search for lower electronic states, 4 runs (177 to 220 atoms): 50 to 129 s each on 16 vCPUs (AMD EPYC, Intel Xeon).", "rev-vdW-DF2 force constants of an adsorbate by finite differences in our DFT code, 8 runs (220 atoms): 1,109 to 4,502 s each on 16 vCPUs (AMD EPYC, Intel Xeon).", "rev-vdW-DF2 relaxation with a molecule's height held in our DFT code, with the learned potential PET-MAD choosing the steps, 2 runs (220 atoms): 504 to 614 s each on 16 vCPUs (AMD EPYC)."]}